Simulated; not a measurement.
{"formula": "BiInS3", "space_group": "P2_1/m", "property": "point defect", "of": {"defect": "interstitial S"}, "method": {"name": "HSE06 supercell at one k-point, with the atoms held where r²SCAN+rVV10 left them after a search in PBEsol, and corrected for its size", "program": "VASP 6.6.1, with our DFT code for the band gap and the permittivities, and pydefect 0.10.1 for the correction", "known_error": "This sort of defect wasn't checked systematically, but donors' levels deeper than 0.1 eV were 0.3 eV from measured ones on average, and anion vacancies' 0.5 eV."}, "notes": ["Charges from +4 to −2 were calculated, in a supercell of 50 atoms whose images lie 10.2 Å apart. There, at one mean-value k-point, away from Γ, VASP relaxed 23 defect structures with PBEsol, and then, with r²SCAN+rVV10, the best at each charge that the defect held. A relaxation stops, often at its first step in the second functional, once it is predicted to gain under 4 meV more in the first or 8 meV in the second, and that gain is counted. One that runs out of steps may have up to 50 meV left. The size correction (after Kumagai and Oba) uses a static permittivity of 14 to 48 by axis.", "Only its likeliest places were calculated, so a lower one may have been missed. Only the nearest neighbours are listed, so longer bonds may be left out.", "The remaining notes are on the crystal's structure and ground state.", "Without spin–orbit coupling, the gap in r²SCAN+rVV10 of a compound of Pb, Bi or Po can be far wider than the real one, as it is in PbTe and Bi₂Te₃.", "With spin–orbit coupling a gap in r²SCAN+rVV10 is usually too narrow, so it needn't be nearer the real one than the gap without."], "caution": "Some of these results are doubtful; see the notes after them.", "values": {"host_band_gap_eV": 1.97, "stable_charges": [4, 2, 0, -2], "further_charges_may_be_stable": true, "transition_levels": [{"charges": "+4/+2", "above_valence_band_eV": 0.26, "below_conduction_band_eV": 1.71}, {"charges": "+2/0", "above_valence_band_eV": 0.9, "below_conduction_band_eV": 1.07}, {"charges": "0/-2", "above_valence_band_eV": 1.48, "below_conduction_band_eV": 0.49}]}, "structure": {"cell": {"a": 6.535, "b": 3.887, "c": 9.791, "beta": 92.66}, "sites": [["Bi", "2e", 0.1092, 0.25, 0.3512], ["In", "2e", 0.7436, 0.25, 0.9946], ["S", "2e", 0.0713, 0.25, 0.851], ["S", "2e", 0.4269, 0.25, 0.1474], ["S", "2e", 0.748, 0.25, 0.4799]], "relaxed_in": "r²SCAN+rVV10", "starting_structure": "a calculated one from the Materials Project"}, "ground_state": {"method": "r²SCAN+rVV10", "program": "our DFT code", "energy_above_hull_meV_per_atom": 29, "magnetic_order": "none"}, "notes_on_the_results": {"notes": ["VASP then ran HSE06 on eight of the defect's structures and on the perfect cell, with the atoms held. Those are the states that were stable in r²SCAN or might become so, and the hybrid hasn't tested any other charge. The valence-band top is the perfect cell's highest level, moved by r²SCAN's step from its k-point to the true top, and the gap of 2.0 eV is HSE06's by our DFT code. These values leave out spin–orbit coupling, which narrows the ground state's gap by 0.50 eV.", "As the Fermi level rises through the gap, the defect's charge goes from +4 to +2, then 0, then −2. (+4/+2) lies 0.26 eV above the valence-band top and 1.71 eV below the conduction-band bottom. It takes more than one electron at once (negative U), and there the charge +3 lies 0.21 eV higher. (+2/0) lies 0.90 eV above the valence-band top and 1.07 eV below the conduction-band bottom. It takes more than one electron at once (negative U), and there the charge +1 lies 0.35 eV higher. (0/−2) lies 1.48 eV above the valence-band top and 0.49 eV below the conduction-band bottom. It takes more than one electron at once (negative U), and there the charge −1 lies 0.78 eV higher.", "Counting from the valence-band top, the study from r²SCAN+rVV10's energies, in the same gap, has (+4/+2) at 0.22 eV; (+2/0) at 0.79 eV; (0/−2) at 1.42 eV.", "At a charge of −2, it has 1 In at 2.60 Å, 2 Bi at 2.67 to 2.71 Å and 4 S at 3.02 to 3.15 Å, and one S atom has moved 0.9 Å away from it. At a charge of 0, it has 1 S at 2.11 Å, and one S atom has moved 1.1 Å away from it. At a charge of +2, it has 2 S at 2.09 Å. At a charge of +4, it has 3 S at 2.07 to 2.13 Å.", "At a charge of +4, HSE06 leaves a force of 0.8 eV/Å, net of any in the perfect cell, on an atom, so that state might gain up to some tenths of an eV by relaxing.", "That near the valence-band top, and at so high a charge, (+4/+2) may not lie in the gap at all, given the error of the correction for the cell's size. The search stops at a charge of +4, though the defect has more electrons to lose. So a level may be missing where the Fermi level is low.", "The remaining notes are on the crystal's structure and ground state.", "The crystal lies 29 meV per atom above another structure of this formula, one built by analogy with a form of InSbS₃, in space group Pnma."]}, "run_times": {"this_property": ["Our DFT code, r²SCAN single point, 2 runs (10 atoms): 7 s (36 k-points) and 39 s (150 k-points) on 4 vCPUs.", "Our DFT code, r²SCAN single point with band energies (10 atoms, 36 k-points, bands at 102 k-points): 7 s on 16 vCPUs (Intel Xeon).", "Our DFT code, r²SCAN single point with band energies, 4 runs (10 atoms): from 8 s (72 k-points, bands at 4 k-points) to 15 s (36 k-points, bands at 46 k-points) on 4 vCPUs (Intel Xeon), summing to 48 s.", "Our DFT code, HSE06 single point with band energies (10 atoms, 36 k-points, bands at 5 k-points): 73 s on 16 vCPUs (AMD EPYC).", "Our DFT code, r²SCAN DFPT Γ-point phonons, permittivity and Born charges with their ground state (10 atoms, 60 k-points, further k-points of its own for the field's response): 84 s on 4 vCPUs (AMD EPYC 9R45).", "pydefect, finite-size charge corrections, 34 runs: 2 to 6 s each on 4 vCPUs, summing to 90 s.", "Its runs, timed or not, include those on the perfect crystal, and the semilocal search for the defect's structures."]}}